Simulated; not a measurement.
{"formula": "Sr2NiReO6", "space_group": "I4/m", "property": "Bader charges", "method": {"name": "r²SCAN+U (U = 2.4 eV on Ni), with Bader's analysis of the density", "program": "our DFT code", "known_error": "In our tests on over 100 crystals, our DFT code's and VASP's mean charges of an element differed by 0.01 e in the median, and by about 0.3 e at most, in perchlorates, where our DFT code's match a calculation with all the electrons."}, "notes": ["A Bader charge is not an oxidation state: in a salt it's usually smaller, and in an alloy it also counts how the atoms share the space.", "Our own script averages the atoms' charges, and gives any maximum of the density on a bond between two like atoms of a non-metal or metalloid to those atoms.", "Electrons between the atoms, as in an electride, count as an atom's unless the density has a maximum there.", "The values leave out spin–orbit coupling.", "The remaining notes are on the crystal's structure and ground state.", "The magnetic orders were compared without spin–orbit coupling, which is strong on Re, and can change which is lowest.", "r²SCAN+U can choose the wrong magnetic order, or give one to a crystal that really has none."], "caution": "The crystal's structure or ground state is in some doubt; see the notes after the results.", "values": {"mean_charges_e": {"Sr": 1.64, "Ni": 1.39, "Re": 2.8, "O": -1.25}, "mean_basin_volumes_Å3": {"Sr": 15.6, "Ni": 8.3, "Re": 9.1, "O": 12.2}}, "structure": {"cell": {"a": 5.515, "c": 8.012}, "sites": [["Sr", "4d", 0, 0.5, 0.25], ["Ni", "2a", 0, 0, 0], ["Re", "2b", 0, 0, 0.5], ["O", "4e", 0, 0, 0.2577], ["O", "8h", 0.2228, 0.2953, 0]], "relaxed_in": "r²SCAN+U (U = 2.4 eV on Ni)", "starting_structure": "a measured one from the Crystallography Open Database"}, "ground_state": {"method": "r²SCAN+U", "program": "our DFT code", "energy_above_hull_meV_per_atom": 8, "magnetic_order": "ferromagnetic", "kind_of_order_is_decided_in_this_method": false}, "notes_on_the_results": {"notes": ["The remaining notes are on the crystal's structure and ground state.", "The lowest calculated mixture of competing phases rests on the fitted energy of Ni, with which that metal's compounds are usually off by 0.1 eV for each of its atoms, and seldom by over 0.3. Alloys and other metal-rich compounds of Ni are left out in r²SCAN+U, and one of them might lower the mixture.", "The magnetic order is undecided, since the lowest states are too close to rank with confidence.", "The Re ions lie on a symmetry axis and, by a rough count from the net moment, may have their d level partly filled. Uniform strains that split it led to no clearly lower state, but no run started from a Jahn–Teller distortion that alternates from ion to ion. So r²SCAN+U could have missed a gap that needs such a distortion, or an order of the orbitals or charges.", "The crystal comes out as a metal with its U, which suits insulators: a U favours moments, and an order of charges or orbitals that would open a gap can be missed."]}, "run_times": {"this_property": ["Our DFT code, r²SCAN+U single point with Bader charges (10 atoms, 1,024 k-points, spin-polarised): 23 s on 16 vCPUs (AMD EPYC)."]}}